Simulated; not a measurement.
{"formula": "InAl3Sb4", "space_group": "P-43m", "property": "shifts of the vibrations at Γ with pressure", "method": {"name": "harmonic modes at Γ, from force constants by displacements in r²SCAN+rVV10, in cells with 2% less and more volume, with the shape and atoms relaxed", "program": "The DFT code, with our own scripts for the modes and their slopes", "known_error": "In our tests on 14 insulators without moments, half of 62 measured slopes, all under 10 cm⁻¹ per GPa, were met within 0.4, and nine in ten within 1.1."}, "notes": ["A Grüneisen parameter is −d ln ν/d ln V, and a slope is that times the frequency over the bulk modulus, both at zero pressure and 0 K.", "In our tests, two codes' Grüneisen parameters differed by up to 0.15 for lines above 170 cm⁻¹, and mostly by up to 0.4 for those from 90 to 150, and none under 90 was compared. For a line near 90 cm⁻¹ that pressure softens fast, they were −5.9 and −4.4.", "Polar modes are taken at their transverse frequencies.", "The values leave out spin–orbit coupling.", "The remaining notes are on the crystal's structure and ground state.", "Without spin–orbit coupling, a narrow gap in r²SCAN+rVV10 of a compound of Sb, Te, Hg or Tl can be too wide as well as too narrow.", "With spin–orbit coupling a gap in r²SCAN+rVV10 is usually too narrow, so it needn't be nearer the real one than the gap without."], "values": {"highest_mode_slope_cm-1_per_GPa": 6.6, "highest_mode_gruneisen_parameter": 1.09, "least_gruneisen_parameter_of_modes_from_50_cm-1": -2.3, "modes": [{"frequency_cm-1": 53, "symmetry": "T2", "allowed_in": "Raman and infrared", "gruneisen_parameter": -2.3, "slope_cm-1_per_GPa": -2.2, "kinetic_energy_and_motion": "Sb 62%, In 29%"}, {"frequency_cm-1": 69, "symmetry": "T1", "allowed_in": "neither Raman nor infrared", "gruneisen_parameter": -1.8, "slope_cm-1_per_GPa": -2.3, "kinetic_energy_and_motion": "Sb 81%, Al 19%"}, {"frequency_cm-1": 152, "symmetry": "E", "allowed_in": "Raman", "gruneisen_parameter": 1.2, "slope_cm-1_per_GPa": 3.4, "kinetic_energy_and_motion": "Sb 100%"}, {"frequency_cm-1": 155, "symmetry": "A1", "allowed_in": "Raman", "gruneisen_parameter": 1.1, "slope_cm-1_per_GPa": 3.2, "kinetic_energy_and_motion": "Sb 100%"}, {"frequency_cm-1": 181, "symmetry": "T2", "allowed_in": "Raman and infrared", "gruneisen_parameter": 1.34, "slope_cm-1_per_GPa": 4.5, "kinetic_energy_and_motion": "In 53%, Sb 46%; stretches In–Sb"}, {"frequency_cm-1": 281, "symmetry": "T1", "allowed_in": "neither Raman nor infrared", "gruneisen_parameter": 1.67, "slope_cm-1_per_GPa": 8.6, "kinetic_energy_and_motion": "Al 81%, Sb 19%; stretches Al–Sb"}, {"frequency_cm-1": 308, "symmetry": "T2", "allowed_in": "Raman and infrared", "gruneisen_parameter": 1.38, "slope_cm-1_per_GPa": 7.8, "kinetic_energy_and_motion": "Al 82%, Sb 18%; stretches Al–Sb"}, {"frequency_cm-1": 328, "symmetry": "T2", "allowed_in": "Raman and infrared", "gruneisen_parameter": 1.09, "slope_cm-1_per_GPa": 6.6, "kinetic_energy_and_motion": "Al 97%; stretches Al–Sb"}], "bulk_modulus_GPa": 54}, "structure": {"cell": {"a": 6.245}, "sites": [["In", "1a", 0, 0, 0], ["Al", "3c", 0, 0.5, 0.5], ["Sb", "4e", 0.2582, 0.2582, 0.2582]], "relaxed_in": "r²SCAN+rVV10", "starting_structure": "an ordered model of a disordered alloy, made by putting other elements into a structure from the Materials Project or the Crystallography Open Database and relaxing it with the learned potential PET-OMat"}, "ground_state": {"method": "r²SCAN+rVV10", "program": "dft", "energy_above_hull_meV_per_atom": 6, "magnetic_order": "none"}, "notes_on_the_results": {"notes": ["A separate calculation of its harmonic spectrum, by frozen waves, found no imaginary mode at its own wavevectors."]}, "run_times": {"this_property": ["r²SCAN+rVV10 relaxation in a fixed cell, 3 runs (8 atoms, 256 k-points): from 4 s (1 step) to 9 s (3 steps) on 16 vCPUs (AMD EPYC), summing to 20 s.", "r²SCAN+rVV10 finite-difference Γ-point phonons with their ground state, 4 runs (8 atoms): from 21 s (5×5×5 k-mesh) to 83 s (500 k-points) on 16 vCPUs (AMD EPYC), summing to 4.1 min.", "Together these used 71 vCPU-minutes."]}}